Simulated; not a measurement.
{"formula": "Y2Fe17N3", "space_group": "R-3m", "property": "magnetocrystalline anisotropy and orbital moments", "method": {"name": "r²SCAN with spin–orbit coupling, in the projected form, by second variation, summed by tetrahedra, without the spins' canting", "program": "dft", "known_error": "On 20 ferromagnetic metals in our tests, given their measured structures and orders, it had the measured easy direction for 16 and the anisotropy constant within a factor of two for 10, but another order can reverse its sign. r²SCAN has no unique form for spins that can tilt. On 60 random magnets with small cells, in the DFT code but with smearing, older PAW data and coarser k-meshes, the spin–orbit part in its multicollinear form, which we trust less, differed from the projected form's by a median of 21%, and had the other sign for 6."}, "notes": ["The anisotropy is for 0 K, and includes the dipolar energy. We haven't tested the orbital moments against measurements.", "An element's sites are numbered as they come in the structure.", "The remaining notes are on the crystal's structure and ground state.", "r²SCAN can give a metal moments that are too large, or that the real one lacks, and can choose the wrong order.", "r²SCAN puts the magnetic metals Cr, Fe and Co too low in energy beside many of their compounds, so this crystal's energy above the hull may be too high."], "structure": {"cell": {"a": 8.686, "c": 12.593}, "sites": [["Y", "6c", 0, 0, 0.341], ["Fe", "6c", 0, 0, 0.0959], ["Fe", "9d", 0.5, 0, 0.5], ["Fe", "18f", 0.2829, 0, 0], ["Fe", "18h", 0.1625, 0.8375, 0.18], ["N", "9e", 0.5, 0, 0]], "relaxed_in": "r²SCAN", "starting_structure": "a calculated one from the Materials Cloud three-dimensional crystals database, as copied in the data set Massive Atomic Diversity"}, "values": {"anisotropy_constant_MJ_per_m3": -0.45, "anisotropy_energy_meV_per_magnetic_atom": -0.045, "easy_plane_at_right_angles_to": "c", "direction_is_clear_of_the_k_point_error": true, "field_that_turns_it_out_of_the_plane_T": 0.6, "spin_magnetisation_T": 1.88, "orbital_moments_μB": {"spins along c": {"Y": -0.01, "Fe1": 0.046, "Fe2": 0.041, "Fe3": 0.036, "Fe4": 0.05, "N": 0.003}, "spins along a": {"Y": -0.008, "Fe1": 0.048, "Fe2": 0.044, "Fe3": 0.043, "Fe4": 0.041, "N": 0.004}}}, "measured": ["Measured on Y2Fe17N3 (Th2Ni17 type, P63/mmc): magnetic anisotropy constant -1.1 MJ/m³.", "Measured on Y2Fe17N3 (phase not stated): magnetic anisotropy constant -1.1 MJ/m³.", "Measured on Y2Fe17N3 (phase not stated): saturation magnetisation 1.46 T (298 K, spontaneous magnetic polarisation Js).", "Measured on Y2Fe17N3 (Th2Ni17 type, P63/mmc): saturation magnetisation 1.46 T.", "Measured on Y2Fe17N3 (phase not stated): saturation magnetisation 1.47 T."], "ground_state": {"method": "r²SCAN", "program": "dft", "energy_above_hull_meV_per_atom": 116, "magnetic_order": "ferromagnetic"}, "notes_on_the_results": {"notes": ["Spin–orbit coupling is added to the collinear state by second variation. In r²SCAN the spin moments within atomic spheres are Y −0.14, Fe1 3.02, Fe2 2.85, Fe3 2.53, Fe4 2.62, N 0.04 μB.", "The spins lie in the plane at right angles to c. Along c they cost 0.045 meV per magnetic atom more, so K = −0.45 MJ/m³, to within about 0.02 from the k-points and how they are summed.", "In meV per magnetic atom, the energy along a less that along c is made of −0.057 from spin–orbit coupling in second variation with smearing, +0.005 from removing the smearing and +0.007 from the dipolar fields between the atoms (without a sample's shape). Half the change in each element's spin–orbit energy is Y +0.007, Fe −0.063, N +0.000. That splits what two elements cause together equally between them, and would add up to the first part if second order were exact.", "Orbital moments are means over a site's atoms, projected on orthogonalised (Löwdin) atomic orbitals, in second variation, and positive where parallel to the atom's spin.", "As a magnet it has no easy axis, and so no magnetic hardness.", "The dipolar part is summed over the spin density of the run without spin–orbit coupling. It leaves out each atom's field on itself, taking an atom to be all the points that lie nearest to it.", "In its projected form, r²SCAN sees the spin density only along the direction that is being tested, so a tilt of the spins away from that direction has no exchange field. Symmetry lets the spins cant when they lie along some of these directions. The projected form leaves out the energy of that canting, which can exceed the whole anisotropy, and reverse its sign.", "The finest k-mesh has 1,400 points. The directions' energies are summed on it by tetrahedra, which have no smearing but converge more slowly with the k-mesh. The density, the spin and orbital moments and the elements' shares have a Gaussian smearing of 0.1 eV. The PAW data and the cutoff, of 561 eV, are the defaults of the DFT code."]}, "run_times": {"this_property": ["r²SCAN single point (22 atoms, 175 k-points, spin-polarised): 40 s on 8 vCPUs (Intel Xeon).", "NumPy and SciPy, dipolar sum over the spin density: 11 s on 8 vCPUs (Intel Xeon).", "r²SCAN single point with force-theorem magnetic anisotropy, continued from the converged state (22 atoms, 175 k-points, 1,400-point k-mesh for the non-self-consistent bands, spin-polarised): 7.8 min on 8 vCPUs (Intel Xeon).", "Together these used 69 vCPU-minutes."]}}